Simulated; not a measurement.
{"formula": "Ba2BiSbS5", "space_group": "Cmc2_1", "property": "Seebeck coefficient against doping and temperature", "of": {"carriers": "holes"}, "method": {"name": "Boltzmann equation at a constant relaxation time, on HSE06's bands with spin–orbit coupling, as our own script fitted them to its levels and r²SCAN's", "program": "The DFT code and BoltzTraP2 26.3.1", "known_error": "In our tests on five undoped semimetals at 300 K, it had the wrong sign in two, and missed the measured coefficients by 8 to 79 μV/K, while it gave another, Fe₂VAl, a false gap of about 1 eV. In later tests with the DFT code on ScAs and WSi₂, whose bands overlap by over 1 eV, it had the right signs, and missed their small coefficients by up to 7 μV/K. In our tests on 16 doped crystals with gaps under 1 eV in r²SCAN, it missed 66 measured coefficients by 20 μV/K in the median, and nine in ten by under 70."}, "notes": ["BoltzTraP2 interpolated the bands from 224 k-points that symmetry leaves distinct, and misses further points near the edges by about 3 meV.", "Each mass is that of one parabolic band with as many holes and the same conductivity or Seebeck coefficient. Those are of the holes alone, and count the undoped crystal's own among them.", "While one sign of carrier conducts, the coefficient depends on how the relaxation time changes with energy, and not on its length. The second set of values has scattering in proportion to the density of states, which in doped crystals missed measurements by more, nearly always falling short, and sometimes had the wrong sign.", "The highest power factor is sought among the dopings of 10¹⁷ to 10²¹ per cm³ that give the coefficient the carriers' own sign, and leave the Fermi level within 0.5 eV of the gap.", "Doping only moves the Fermi level in the static crystal's bands, which is crude at 10²¹ per cm³. Phonon drag and polarons are left out, and whether the crystal can be so doped or so heated isn't calculated.", "The remaining notes are on the crystal's structure and ground state.", "Without spin–orbit coupling, the gap in r²SCAN+rVV10 of a compound of Pb, Bi or Po can be far wider than the real one, as it is in PbTe and Bi₂Te₃.", "With spin–orbit coupling a gap in r²SCAN+rVV10 is usually too narrow, so it needn't be nearer the real one than the gap without."], "caution": "Some of these results are doubtful; see the notes after them.", "values": {"net_doping_per_cm3": [1e+18, 1e+19, 1e+20, 1e+21], "seebeck_coefficient_microvolt_per_K": {"300 K": [401, 326, 132, 11], "600 K": [42, 187, 186, 18], "900 K": [36, 75, 188, 33]}, "seebeck_coefficient_with_scattering_by_density_of_states_microvolt_per_K": {"300 K": [182, 315, 128, 2], "600 K": [-71, 68, 176, 2], "900 K": [-3, 28, 164, 8]}, "seebeck_coefficient_by_axis_microvolt_per_K": {"a": {"300 K": [369, 328, 135, 16], "600 K": [-24, 141, 190, 31], "900 K": [-46, -2, 178, 50]}, "b": {"300 K": [-174, 294, 123, 15], "600 K": [-295, -254, 135, 30], "900 K": [-239, -237, -51, 46]}, "c": {"300 K": [488, 326, 131, 8], "600 K": [288, 315, 187, 11], "900 K": [255, 260, 210, 22]}}, "conductivity_over_relaxation_time_1e18_per_ohm_m_s": {"300 K": [0.049, 0.4, 3.9, 34], "600 K": [0.57, 0.69, 3.8, 31], "900 K": [1.8, 1.9, 4.1, 29]}, "conductivity_over_relaxation_time_by_axis_1e18_per_ohm_m_s": {"a": {"300 K": [0.045, 0.36, 3.6, 34], "600 K": [0.62, 0.68, 3.6, 33], "900 K": [2.1, 2.1, 4.0, 31]}, "b": {"300 K": [0.011, 0.041, 0.36, 2.4], "600 K": [0.39, 0.26, 0.36, 2.4], "900 K": [1.1, 0.99, 0.56, 2.3]}, "c": {"300 K": [0.09, 0.8, 7.9, 65], "600 K": [0.7, 1.1, 7.6, 59], "900 K": [2.2, 2.5, 7.7, 53]}}, "undoped_seebeck_coefficient_microvolt_per_K": {"300 K": -6, "600 K": 22, "900 K": 31}, "undoped_seebeck_coefficient_with_scattering_by_density_of_states_microvolt_per_K": {"300 K": -264, "600 K": -83, "900 K": -6}, "undoped_seebeck_coefficient_by_axis_microvolt_per_K": {"a": {"300 K": -84, "600 K": -44, "900 K": -51}, "b": {"300 K": -447, "600 K": -295, "900 K": -239}, "c": {"300 K": 373, "600 K": 280, "900 K": 254}}, "undoped_conductivity_over_relaxation_time_1e18_per_ohm_m_s": {"300 K": 0.03, "600 K": 0.57, "900 K": 1.8}, "undoped_conductivity_over_relaxation_time_by_axis_1e18_per_ohm_m_s": {"a": {"300 K": 0.032, "600 K": 0.62, "900 K": 2.1}, "b": {"300 K": 0.024, "600 K": 0.42, "900 K": 1.2}, "c": {"300 K": 0.034, "600 K": 0.67, "900 K": 2.2}}, "undoped_carriers_of_each_sign_per_cm3": {"300 K": 3.3e+17, "600 K": 7.1e+18, "900 K": 2.6e+19}, "fermi_level_below_the_valence_band_top_eV": {"300 K": [-0.1, -0.04, 0.04, 0.39], "600 K": [-0.14, -0.11, 0.01, 0.38], "900 K": [-0.15, -0.13, -0.02, 0.37]}, "conductivity_mass_in_electron_masses": {"300 K": [0.71, 0.71, 0.72, 0.83], "600 K": [0.73, 0.73, 0.74, 0.9], "900 K": [0.76, 0.76, 0.77, 0.98]}, "seebeck_mass_in_electron_masses": {"300 K": [1.3, 1.3, 1.1, 0.36], "600 K": [1.0, 1.0, 0.94, 0.3], "900 K": [0.87, 0.87, 0.83, 0.37]}, "highest_power_factor_over_relaxation_time_1e10_W_per_m_K2_s": {"300 K": 7.2, "600 K": 14, "900 K": 18}, "doping_at_that_power_factor_per_cm3": {"300 K": 6e+19, "600 K": 1e+20, "900 K": 2e+20}, "seebeck_coefficient_at_that_power_factor_microvolt_per_K": {"300 K": 170, "600 K": 162, "900 K": 148}, "gap_of_these_bands_eV": 0.22}, "structure": {"cell": {"a": 4.315, "b": 18.139, "c": 12.828}, "sites": [["Ba", "4a", 0, 0.1047, 0], ["Ba", "4a", 0, 0.1341, 0.3746], ["Bi", "4a", 0, 0.2177, 0.6565], ["Sb", "4a", 0, 0.4589, 0.226], ["S", "4a", 0, 0.0631, 0.6121], ["S", "4a", 0, 0.2763, 0.0161], ["S", "4a", 0, 0.329, 0.3052], ["S", "4a", 0, 0.3643, 0.6854], ["S", "4a", 0, 0.4931, 0.9147]], "relaxed_in": "r²SCAN+rVV10", "starting_structure": "a calculated one from the Alexandria database"}, "ground_state": {"method": "r²SCAN+rVV10", "program": "dft", "energy_above_hull_meV_per_atom": 75, "magnetic_order": "none"}, "notes_on_the_results": {"notes": ["The bands are r²SCAN's, corrected by a fit to HSE06's own levels at 36 k-points. Near the edges the fit misses a point that is left out of it by about 1 meV, on average.", "The bands have a gap of 0.22 eV, against next to no gap or overlap in r²SCAN with spin–orbit coupling.", "Within 0.3 eV of their top, the valence bands have maxima at the zone-boundary point k = (0.5, 0.5, 0) (one valley). Here k is in the reciprocal axes of the conventional cell. Valleys with a barrier of under 15 meV between them count as one.", "The undoped crystal's own electrons and holes change the coefficient by 10 μV/K or more up to 10¹⁸ per cm³ at 300 K, up to 10¹⁹ at 600 K and up to 10²⁰ at 900 K, and the second set's often at heavier doping and lower temperature too. Those values hang on the gap, and on giving electrons and holes the same relaxation time.", "The undoped values hang on the gap, and the coefficient above all on the assumption that electrons and holes have the same relaxation time. At 600 and 900 K the two sets disagree even in its sign, so the bands alone don't settle it.", "The values without an axis are for grains of all orientations side by side. It can conduct under 5% as well along b as it does at best, so the coefficient there is of little use, and a few carriers of the other sign can set it.", "The remaining notes are on the crystal's structure and ground state.", "Spin–orbit coupling takes the ground state's density of states at the Fermi level from 0.00 to 0.03 per eV per atom."]}, "run_times": {"this_property": ["r²SCAN single point, 2 runs (18 atoms): 19 s (20 k-points) and 49 s (80 k-points) on 4 vCPUs (AMD EPYC).", "r²SCAN single point with band energies, 2 runs (18 atoms, 80 k-points): 24 s (bands at 69 k-points) and 40 s (bands at 11 k-points) on 16 vCPUs.", "r²SCAN+SOC single point with band energies, 7 runs (18 atoms, 40 k-points): from 15 s (bands at 5 k-points) to 2.3 min (bands at 55 k-points) on 16 vCPUs, summing to 8.7 min.", "Gaussian-process model of a hybrid's correction to the bands, 3 runs: 1 to 2 s each on 4 vCPUs (Intel Xeon), summing to 4 s.", "HSE06+SOC single point with band energies, 3 runs (18 atoms, 10 k-points, light settings): from 2.6 min (bands at 9 k-points) to 5.2 min (bands at 12 k-points) on 32 vCPUs (Intel Xeon), summing to 10 min.", "BoltzTraP2, band interpolation and Boltzmann transport (18 atoms, 10 bands, 224 irreducible k-points): 4 s on 4 vCPUs (Intel Xeon).", "BoltzTraP2, band interpolation and search for valleys (18 atoms, 10 bands, 224 irreducible k-points): 2 s on 4 vCPUs (Intel Xeon).", "Together these used 8.2 vCPU-hours."]}}